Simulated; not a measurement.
{"formula": "Tl2ZnBr4", "space_group": "P2_1/m", "property": "refractive index and optical absorption", "method": {"name": "r²SCAN+rVV10 by independent particles, moved to HSE06's gap, without excitons, local fields, phonons or spin–orbit coupling", "program": "dft", "known_error": "In our tests on 54 crystals with direct gaps over 1.2 eV, it missed the refractive index measured below the gap by 3% on average, while Abbe numbers were about a quarter too high, and absorption near the edge was often only half the measured."}, "notes": ["If p, d or f levels of Tl form a band edge, spin–orbit coupling mixes them, which can brighten a weak or forbidden transition, though not one that parity forbids.", "The onsets share the error of HSE06's gap. In our tests on ten halides of Tl or Pb, HSE06 without spin–orbit coupling missed the measured gap by 0.3 eV on average, either way.", "In our tests on five halides of Tl or Pb, HSE06's gap with the coupling was 0.4 to 1.0 eV narrower than the measured one.", "Coordinates of k are in the reciprocal axes of the conventional cell.", "The remaining notes are on the crystal's structure and ground state.", "Without spin–orbit coupling, the gap in r²SCAN+rVV10 of a halide of Tl or Pb is typically about 10% too narrow.", "With spin–orbit coupling a gap in r²SCAN+rVV10 is usually too narrow, so it needn't be nearer the real one than the gap without."], "caution": "Some of these results are doubtful; see the notes after them.", "values": {"refractive_index_at_long_wavelengths": 2.08, "electronic_permittivity": 4.32, "refractive_index_at_589_nm": 2.16, "refractive_index_at_589_nm_by_polarisation": {"along b": 2.11, "nearly perpendicular to the bc plane": 2.15, "at 6° from c": 2.21}, "birefringence_at_long_wavelengths": 0.092, "birefringence_at_589_nm": 0.106, "abbe_number": 19, "onset_of_direct_absorption_at_1_per_μm_eV": 4.33, "onset_above_band_gap_eV": 0.18, "onset_of_direct_absorption_at_10_per_μm_eV": 4.67, "direct_absorption_at_589_nm_per_μm": 0, "efficiency_of_an_ideal_solar_cell_0.5_μm_thick_by_direct_absorption_percent": 0.0}, "structure": {"cell": {"a": 6.902, "b": 7.271, "c": 9.389, "beta": 109.89}, "sites": [["Tl", "2e", 0.1953, 0.25, 0.0359], ["Tl", "2e", 0.2916, 0.25, 0.5858], ["Zn", "2e", 0.799, 0.25, 0.2169], ["Br", "2e", 0.5706, 0.25, 0.3583], ["Br", "2e", 0.6269, 0.25, 0.9463], ["Br", "4f", -0.0295, 0.0082, 0.7146]], "relaxed_in": "r²SCAN+rVV10", "starting_structure": "a calculated one from the Open Quantum Materials Database"}, "ground_state": {"method": "r²SCAN+rVV10", "program": "dft", "energy_above_hull_meV_per_atom": 0, "magnetic_order": "none"}, "notes_on_the_results": {"notes": ["Every transition is moved up by 0.50 eV, which makes the least direct gap 4.27 eV, as in HSE06. The band gap in HSE06 is 4.15 eV, and without phonons nothing is absorbed between the two.", "The transition across r²SCAN+rVV10's least direct gap, at a point near k = (0.5, 0.28, −0.02), is weak: its Kane energy 2|p|²/m is 0.18 eV, as a mean over polarisations. The first transition at that point whose mean Kane energy is 1 eV or more lies 0.34 eV higher.", "The polarisations' onsets lie close together: their spread, from where one reaches 1 per μm to where all do, is 0.06 eV.", "Up to 11 eV, the mean ε₂, smoothed by 0.1 eV, has peaks of 7.6 at 5.6 eV and 3.8 at 9.0 eV.", "Spin–orbit coupling, which is left out, narrows the least direct gap by 0.37 eV, and may move the onsets by as much."]}, "run_times": {"this_property": ["HSE06 single point with band energies (14 atoms, 18 k-points, bands at 10 k-points): 32 s on 16 vCPUs (Intel Xeon).", "r²SCAN+rVV10 single point with independent-particle optics (14 atoms, 48 k-points, 24-point k-mesh for the optics, 143 bands, k·p interpolation between the k-points): 57 s on 4 vCPUs (Intel Xeon).", "r²SCAN+rVV10 single point with independent-particle optics (14 atoms, 48 k-points, 1 k-point for the optics, 37 empty bands): 90 s on 4 vCPUs (Intel Xeon).", "Together these used 18 vCPU-minutes."]}}